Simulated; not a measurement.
{"formula": "ZnS", "space_group": "P6_3mc", "property": "point defect", "of": {"defect": "interstitial Zn"}, "method": {"name": "HSE06 supercell at one k-point, with the atoms relaxed from where r²SCAN left them after a search in PBEsol, and corrected for its size, with r²SCAN's changes of energy in a larger supercell of 192 atoms", "program": "VASP 6.6.1, with our DFT code for the band gap and the permittivities, and pydefect 0.10.1 for the correction", "known_error": "This sort of defect wasn't checked systematically, but donors' levels deeper than 0.1 eV were 0.3 eV from measured ones on average, and anion vacancies' 0.5 eV; those tests had no larger supercell and no relaxation in the hybrid."}, "notes": ["Charges from +2 to 0 were calculated, in a supercell of 84 atoms whose images lie 10.1 Å apart. There, at one mean-value k-point, away from Γ, VASP relaxed 26 defect structures with PBEsol, and then, with r²SCAN, the best at each charge that the defect held. A relaxation stops, often at its first step in the second functional, once it is predicted to gain under 4 meV more in the first or 8 meV in the second, and that gain is counted. One that runs out of steps may have up to 50 meV left. The size correction (after Kumagai and Oba) uses a static permittivity of 8.4 to 8.6 by axis.", "Each charge's spin was chosen at a k-point that splits degenerate levels, and in PBEsol unless another came close there, so a higher one may be the true one. Only its likeliest places were calculated, so a lower one may have been missed. Only the nearest neighbours are listed, so longer bonds may be left out.", "The remaining notes are on the crystal's structure and ground state.", "The gap in r²SCAN is typically 20 to 30% too narrow, by our tests."], "caution": "Some of these results are doubtful; see the notes after them.", "values": {"host_band_gap_eV": 3.39, "stable_charges": [2, 1, 0], "further_charges_may_be_stable": true, "transition_levels": [{"charges": "+2/+1", "above_valence_band_eV": 2.33, "below_conduction_band_eV": 1.06}, {"charges": "+1/0", "above_valence_band_eV": 2.47, "below_conduction_band_eV": 0.92}], "capture_of_a_carrier": {"charge_before": 1, "captures": "hole", "zero_phonon_line_eV": 2.33, "relaxation_energy_eV": 0.85, "mean_phonon_energy_meV": null, "huang_rhys_factor": null, "classical_barrier_to_nonradiative_capture_eV": null, "emission_peak_if_radiative_eV": 1.48, "emission_width_at_300_K_eV": 0.52}}, "structure": {"cell": {"a": 3.81, "c": 18.689}, "sites": [["Zn", "2a", 0, 0, 0], ["Zn", "2b", "1/3", "2/3", 0.1668], ["Zn", "2b", "1/3", "2/3", 0.8332], ["S", "2a", 0, 0, 0.1251], ["S", "2b", "1/3", "2/3", 0.2916], ["S", "2b", "1/3", "2/3", 0.9581]], "relaxed_in": "r²SCAN", "starting_structure": "a calculated one from the Materials Project"}, "ground_state": {"method": "r²SCAN", "program": "our DFT code", "energy_above_hull_meV_per_atom": 0, "magnetic_order": "none"}, "notes_on_the_results": {"notes": ["VASP then relaxed the perfect cell and three of the defect's structures in HSE06, on the same lattice. The perfect cell's atoms moved by up to 0.01 Å, which gained 0.00 eV, and the defect's structures were given the same moves beforehand. The valence-band top is the perfect cell's highest level, moved by r²SCAN's step from its k-point to the true top, and the gap of 3.4 eV is HSE06's by our DFT code.", "With r²SCAN, VASP also relaxed the states that are stable or nearly so in a larger supercell, of 192 atoms whose images lie 15.2 Å apart, and corrected them likewise. That changed their energies by −0.03 eV at +2, −0.04 eV at +1 and −0.02 eV at 0. HSE06 wasn't run in that cell, and its energies at those charges are given the same changes.", "As the Fermi level rises through the gap, the defect's charge goes from +2 to +1, then 0. (+2/+1) lies 2.33 eV above the valence-band top and 1.06 eV below the conduction-band bottom. (+1/0) lies 2.47 eV above the valence-band top and 0.92 eV below the conduction-band bottom. No negative state was found to be stable in the gap.", "Counting from the valence-band top, the study from r²SCAN's energies, in the same gap, has (+2/+1) at 2.27 eV; (+1/0) at 2.39 eV.", "At a charge of +2, it has 4 S at 2.33 Å. At a charge of +1, with one unpaired electron and 47% of the atoms' spin on one Zn, it has 3 S at 2.48 Å and 6 Zn at 2.66 to 2.98 Å. At a charge of 0, it has 6 Zn at 2.55 to 2.92 Å and 5 S at 2.59 to 3.11 Å.", "The defect's own relaxation in HSE06 gained 0.02 eV at +2, 0.01 eV at +1 and 0.02 eV at 0.", "At a charge of +1 the defect can capture a hole from the valence-band top, which frees 2.33 eV. The atoms then rearrange, by 32.8 amu^½ Å in mass-weighted distance, and give 0.85 eV to phonons, so the emission peaks at 1.48 eV. Of that relaxation, 0.14 eV is the correction for the cell's size, mostly for the ions' polarisation beyond it. The motion and its forces are only those within the cell. An atom moves by 1.5 Å or more, so that distance is too long if a like site lies nearer. By the forces that set off that motion, the phonons' mean energy is 26 meV, and so the Huang–Rhys factor is 33. That makes the band 0.35 eV wide at half its height in the cold, and 0.52 eV at 300 K. The two states' parabolas cross 0.64 eV up, which is the classical barrier to capture without light. Any error in HSE06's gap passes into these energies. One pair of parabolas doesn't describe so long a move, so the phonons' energy, the Huang–Rhys factor and the barrier can't be trusted. In our one test, HSE06 put the emission of C in GaN 0.6 eV too low.", "No run was made at a negative charge, since the search stops where PBEsol shows no level of the defect's own for more electrons, so such a state isn't ruled out.", "The charge +1 is stable by only 0.07 eV, which is within this method's error, so it may not be stable at all. HSE06 often makes so wide a gap too narrow, by a few tenths of an eV or, in the widest, by over 2 eV, so levels may lie further from one edge or both than is given, and one just inside the true gap may be missed.", "Another form of this crystal is 1 meV per atom lower, so this one may be unstable to a distortion that this supercell can't hold."]}, "run_times": {"this_property": ["Our DFT code, r²SCAN single point (12 atoms, 72 k-points): 22 s on 4 vCPUs (Intel Xeon).", "Our DFT code, HSE06 single point (12 atoms, 72 k-points): 31 s on 16 vCPUs (AMD EPYC).", "Our DFT code, r²SCAN single point with band energies (12 atoms, 128 k-points, bands at 4 k-points): 31 s on 4 vCPUs (Intel Xeon).", "Our DFT code, r²SCAN DFPT Γ-point phonons, permittivity and Born charges with their ground state (12 atoms, 98 k-points, further k-points of its own for the field's response): 44 s on 16 vCPUs (AMD EPYC).", "pydefect, finite-size charge corrections, 23 runs: 2 to 4 s each on 4 vCPUs, summing to 59 s.", "Its runs, timed or not, include those on the perfect crystal, and the semilocal search for the defect's structures."]}}